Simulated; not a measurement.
{"formula": "SrPd2Sb2", "space_group": "P4/nmm", "property": "Bader charges", "method": {"name": "r²SCAN, with Bader's analysis of the density", "program": "our DFT code", "known_error": "In our tests on over 100 crystals, our DFT code's and VASP's mean charges of an element differed by 0.01 e in the median, and by about 0.3 e at most, in perchlorates, where our DFT code's match a calculation with all the electrons."}, "notes": ["Sites are numbered by element in the order of the structure's list, and are given only where an element's atoms differ by 0.05 e or more.", "A Bader charge is not an oxidation state: in a salt it's usually smaller, and in an alloy it also counts how the atoms share the space.", "Our own script averages the atoms' charges, and gives any maximum of the density on a bond between two like atoms of a non-metal or metalloid to those atoms.", "Electrons between the atoms, as in an electride, count as an atom's unless the density has a maximum there.", "The values leave out spin–orbit coupling."], "structure": {"origin_choice": 2, "cell": {"a": 4.667, "c": 10.771}, "sites": [["Sr", "2c", 0.25, 0.25, 0.2407], ["Pd", "2a", 0.75, 0.25, 0], ["Pd", "2c", 0.25, 0.25, 0.6279], ["Sb", "2b", 0.75, 0.25, 0.5], ["Sb", "2c", 0.25, 0.25, 0.8735]], "relaxed_in": "r²SCAN", "starting_structure": "a calculated one from the Materials Project"}, "values": {"mean_charges_e": {"Sr": 1.44, "Pd": -0.66, "Sb": -0.06}, "charges_of_unlike_sites_e": {"Pd1": -0.57, "Pd2": -0.74, "Sb1": 0.01, "Sb2": -0.14}, "mean_basin_volumes_Å3": {"Sr": 19.6, "Pd": 22.5, "Sb": 26.3}}, "ground_state": {"method": "r²SCAN", "program": "our DFT code", "energy_above_hull_meV_per_atom": 0, "magnetic_order": "none"}, "run_times": {"this_property": ["Our DFT code, r²SCAN single point with Bader charges (10 atoms, 384 k-points): 15 s on 4 vCPUs (AMD EPYC)."]}}